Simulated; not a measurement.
{"formula": "CaAl2Sb2O7", "space_group": "R32", "property": "orbital make-up of the electronic states", "method": {"name": "r²SCAN, with Löwdin's projections of the states", "program": "our DFT code", "known_error": "In our tests on 61 crystals, our DFT code and VASP agreed within 0.05 eV on a centre and 1 point on a share nine times in ten, but another choice of orbitals often changes a share by 10 to 60% of itself, and typically moves a centre by 0.1 eV, or by 0.3 for an early metal's d and 0.7 for a metal's p."}, "notes": ["Our DFT code projects the states on free atoms' orbitals, made orthogonal by Löwdin's method, and our own script averages over energy, so counts and shares are approximate.", "A shell's centre is the mean energy of the middle 80% of its filled states, over all its element's atoms, and its marks are the means around their 10% and 90% points. Its count includes its share of the bonds, so a formally empty shell has one too.", "What a shell has below the lowest energy that is counted, as in the 2s bands of N, O and F, is left out, so its count can be short.", "Energies are from the valence-band top, and states are counted down to −12 eV, or −17 for Sb 5s. A shell may have gaps between its marks, so its centre is a mean and needn't be a level. Weight in a distant band can pull a mark far out, and the centre too.", "The shares of the highest filled and the lowest empty state are means over any states that are degenerate with them. Those within 0.3 eV can differ, since a flatter band nearby can outweigh that state.", "The rest of the states lies in shells that aren't named, such as most elements' outer s, or in no orbital, as between the atoms. Most metals' empty p shells aren't projected on, so their neighbours' counts and shares take in part of that weight.", "The empty d shell of Ca is projected on for the shares, and not for the counts.", "The d shell of Ca is wide enough to take in part of the neighbours' states, so its weight in the filled states can be too high.", "These states are calculated without spin–orbit coupling, which would split Sb 5p.", "The remaining notes are on the crystal's structure and ground state.", "The gap in r²SCAN is typically 20 to 30% too narrow, by our tests."], "structure": {"cell": {"a": 5.271, "c": 22.7}, "sites": [["Ca", "3a", 0, 0, 0], ["Al", "6c", 0, 0, 0.4239], ["Sb", "6c", 0, 0, 0.2221], ["O", "3b", 0, 0, 0.5], ["O", "18f", -0.0004, 0.6311, 0.0654]], "relaxed_in": "r²SCAN", "starting_structure": "a calculated one, made by putting other elements into a structure from the Materials Project or the Crystallography Open Database and relaxing it with the learned potential PET-OMat"}, "values": {"filled_shells": {"Al 3p": {"electrons_per_atom": 0.7, "centre_eV": -3.66, "lower_mark_eV": -6.1, "upper_mark_eV": -1.7}, "Sb 5s": {"electrons_per_atom": 1.4, "centre_eV": -5.8, "lower_mark_eV": -8.0, "upper_mark_eV": -0.3}, "Sb 5p": {"electrons_per_atom": 1.6, "centre_eV": -3.22, "lower_mark_eV": -4.8, "upper_mark_eV": -0.3}, "O 2p": {"electrons_per_atom": 5.2, "centre_eV": -2.68, "lower_mark_eV": -5.3, "upper_mark_eV": -0.8}}, "shares_within_0.3_eV_of_the_valence_band_top_percent": {"O 2p": 61, "Sb 5s": 19, "Sb 5p": 16, "Ca 3d": 1, "Al 3p": 1, "the rest": 2}, "shares_within_0.3_eV_of_the_conduction_band_bottom_percent": {"Sb 5p": 58, "O 2p": 18, "Ca 3d": 4, "Al 3p": 4, "the rest": 15}, "shares_of_the_highest_filled_state_percent": {"O 2p": 51, "Sb 5s": 28, "Sb 5p": 18, "Al 3p": 2, "the rest": 2}, "shares_of_the_lowest_empty_state_percent": {"Sb 5p": 59, "O 2p": 17, "Ca 3d": 4, "Al 3p": 4, "the rest": 16}}, "ground_state": {"method": "r²SCAN", "program": "our DFT code", "energy_above_hull_meV_per_atom": 54, "magnetic_order": "none"}, "run_times": {"this_property": ["Our DFT code, r²SCAN single point with density of states, 2 runs (12 atoms, 6×6×6 k-mesh, 13×13×13 k-mesh for the density of states): 25 to 27 s each on 16 vCPUs (AMD EPYC).", "Of these, the runs added for the analysis of the shells (methods run: r²SCAN) used 6.7 vCPU-minutes.", "Of these, the runs added for the analysis of the band edges (methods run: r²SCAN) used 7.2 vCPU-minutes.", "A calculation may also rest on runs that weren't added for it."]}}